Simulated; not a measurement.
{"series": "A molecule breaks one of a surface atom's bonds (the etchant: HBr; the proton's relay: none; the atom's end groups: H; the atom's bonds to the solid: 3; the kind of bond: one to the solid)", "what_changes": "the surface and its site, and where an atom has unlike bonds the one that breaks", "about": "These values are gathered from the members' own records, and the series may have further members that aren't given here. A pair of members is compared in the methods that have both. The methods disagree on it if two put it in opposite orders, each by more than any stated margin, and it's otherwise too close to tell if one is within that margin. Signs are counted likewise. A percentage is null where the mean size is within the margin. Agreement between methods doesn't show that they're right.", "quantities": [{"quantity": "the barrier from the lowest earlier minimum on the surface to the saddle, in eV", "methods_and_checks": [{"for": ["Si(100)-(2×1), with one H on each dimer atom; site 1; (*Si)₂(*SiH)SiH; bond to *Si (a back bond)"], "about": "Plane-wave PAW DFT on slabs in the DFT code, with no zero-point terms. A learned potential proposed the structures, r²SCAN+rVV10 converged them, and any other method is a single point on those. Where 17 saddles from the same search were set against experiments, mostly for small molecules on silicon and metals, r²SCAN+rVV10's energy from the gas was off by 0.38 eV on average (70% of their mean size), and too low in 16. Against seven measured activation energies of eliminations from silanes, halodisilanes and germanes in the gas, r²SCAN+rVV10 with zero-point terms was off by 0.18 eV on average (8%), and missed our mark on the changes between like reactions (0.28 eV off, or about 100% of their mean size). On those molecules ωB97M-V (7%) and CCSD(T) (5%) met our marks. The highest step of one atom's removal didn't predict the measured activation energies of eight whole etches of Si and SiO₂, and missed our mark. Three of those, all by halogens or their atoms, had a stage for which no path to a stable product was found, and the other five were off by 0.8 eV on average (about 80%). RPBE has no dispersion term, so can put a state that dispersion binds, as it does a large adsorbed molecule, far too high. The methods' agreement is therefore also counted without it."}, {"for": ["Si(100)-(2×1), with one H on each dimer atom; site 1; (*Si)₂(*SiH)SiH; bond to *SiH (a dimer bond)", "Si(111), with one H on each top Si atom; site 1; (*Si)₃SiH; bond to *Si (a back bond)"], "about": "Plane-wave PAW DFT on slabs in the DFT code, with no zero-point terms. A learned potential proposed the structures, r²SCAN+rVV10 converged them, and any other method is a single point on those. Where 17 saddles from the same search were set against experiments, mostly for small molecules on silicon and metals, r²SCAN+rVV10's energy from the gas was off by 0.38 eV on average (70% of their mean size), and too low in 16. Against seven measured activation energies of eliminations from silanes, halodisilanes and germanes in the gas, r²SCAN+rVV10 with zero-point terms was off by 0.18 eV on average (8%), and missed our mark on the changes between like reactions (0.28 eV off, or about 100% of their mean size). On those molecules ωB97M-V (7%) and CCSD(T) (5%) met our marks. The highest step of one atom's removal didn't predict the measured activation energies of eight whole etches of Si and SiO₂, and missed our mark. Three of those, all by halogens or their atoms, had a stage for which no path to a stable product was found, and the other five were off by 0.8 eV on average (about 80%). RPBE has no dispersion term, so can put a state that dispersion binds, as it does a large adsorbed molecule, far too high. The methods' agreement is therefore also counted without it. A value “on a cluster” is a hybrid's on the slab, corrected to the named method on a cluster that is cut from it, and so isn't independent of that hybrid's."}], "members": [{"member": "Si(100)-(2×1), with one H on each dimer atom; site 1; (*Si)₂(*SiH)SiH; bond to *Si (a back bond)", "note": "No path was found."}, {"member": "Si(100)-(2×1), with one H on each dimer atom; site 1; (*Si)₂(*SiH)SiH; bond to *SiH (a dimer bond)", "note": "Its own record lists a doubt.", "r²SCAN+rVV10": 1.13, "CCSD(T) on a cluster": 1.4, "HSE06-D3(BJ)": 1.21, "rev-vdW-DF2": 1.05, "RPBE": 1.35, "ωB97M-V": 1.34}, {"member": "Si(111), with one H on each top Si atom; site 1; (*Si)₃SiH; bond to *Si (a back bond)", "r²SCAN+rVV10": 1.55, "CCSD(T) on a cluster": 1.83, "HSE06-D3(BJ)": 1.64, "rev-vdW-DF2": 1.47, "RPBE": 1.83, "ωB97M-V": 1.74}], "agreement": {"margin": 0.03, "all methods but CCSD(T) on a cluster and RPBE": {"on_each_member's_sign": {"agree": 2, "disagree": 0}, "on_each_pair's_order": {"agree": 1, "disagree": 0}}, "all methods": {"on_each_member's_sign": {"agree": 2, "disagree": 0}, "on_each_pair's_order": {"agree": 1, "disagree": 0}}, "HSE06-D3(BJ) against r²SCAN+rVV10": {"on_each_member's_sign": {"agree": 2, "disagree": 0}, "on_each_pair's_order": {"agree": 1, "disagree": 0}, "mean_difference": 0.085, "mean_absolute_difference_as_percent_of_the_mean_size": 6.3, "mean_absolute_difference_in_changes_between_members_as_percent_of_their_mean_size": 2.4}, "rev-vdW-DF2 against r²SCAN+rVV10": {"on_each_member's_sign": {"agree": 2, "disagree": 0}, "on_each_pair's_order": {"agree": 1, "disagree": 0}, "mean_difference": -0.08, "mean_absolute_difference_as_percent_of_the_mean_size": 6.0, "mean_absolute_difference_in_changes_between_members_as_percent_of_their_mean_size": 0.0}, "ωB97M-V against r²SCAN+rVV10": {"on_each_member's_sign": {"agree": 2, "disagree": 0}, "on_each_pair's_order": {"agree": 1, "disagree": 0}, "mean_difference": 0.2, "mean_absolute_difference_as_percent_of_the_mean_size": 14.9, "mean_absolute_difference_in_changes_between_members_as_percent_of_their_mean_size": 4.8}, "CCSD(T) on a cluster against r²SCAN+rVV10": {"on_each_member's_sign": {"agree": 2, "disagree": 0}, "on_each_pair's_order": {"agree": 1, "disagree": 0}, "mean_difference": 0.275, "mean_absolute_difference_as_percent_of_the_mean_size": 20.5, "mean_absolute_difference_in_changes_between_members_as_percent_of_their_mean_size": 2.4}, "RPBE against r²SCAN+rVV10": {"on_each_member's_sign": {"agree": 2, "disagree": 0}, "on_each_pair's_order": {"agree": 1, "disagree": 0}, "mean_difference": 0.25, "mean_absolute_difference_as_percent_of_the_mean_size": 18.7, "mean_absolute_difference_in_changes_between_members_as_percent_of_their_mean_size": 14.3}}}, {"quantity": "the largest rise on the whole way from the reactants to the products, any desorption included, in eV", "methods_and_checks": [{"for": ["Si(100)-(2×1), with one H on each dimer atom; site 1; (*Si)₂(*SiH)SiH; bond to *Si (a back bond)"], "about": "Plane-wave PAW DFT on slabs in the DFT code, with no zero-point terms. A learned potential proposed the structures, r²SCAN+rVV10 converged them, and any other method is a single point on those. Where 17 saddles from the same search were set against experiments, mostly for small molecules on silicon and metals, r²SCAN+rVV10's energy from the gas was off by 0.38 eV on average (70% of their mean size), and too low in 16. Against seven measured activation energies of eliminations from silanes, halodisilanes and germanes in the gas, r²SCAN+rVV10 with zero-point terms was off by 0.18 eV on average (8%), and missed our mark on the changes between like reactions (0.28 eV off, or about 100% of their mean size). On those molecules ωB97M-V (7%) and CCSD(T) (5%) met our marks. The highest step of one atom's removal didn't predict the measured activation energies of eight whole etches of Si and SiO₂, and missed our mark. Three of those, all by halogens or their atoms, had a stage for which no path to a stable product was found, and the other five were off by 0.8 eV on average (about 80%). RPBE has no dispersion term, so can put a state that dispersion binds, as it does a large adsorbed molecule, far too high. The methods' agreement is therefore also counted without it."}, {"for": ["Si(100)-(2×1), with one H on each dimer atom; site 1; (*Si)₂(*SiH)SiH; bond to *SiH (a dimer bond)", "Si(111), with one H on each top Si atom; site 1; (*Si)₃SiH; bond to *Si (a back bond)"], "about": "Plane-wave PAW DFT on slabs in the DFT code, with no zero-point terms. A learned potential proposed the structures, r²SCAN+rVV10 converged them, and any other method is a single point on those. Where 17 saddles from the same search were set against experiments, mostly for small molecules on silicon and metals, r²SCAN+rVV10's energy from the gas was off by 0.38 eV on average (70% of their mean size), and too low in 16. Against seven measured activation energies of eliminations from silanes, halodisilanes and germanes in the gas, r²SCAN+rVV10 with zero-point terms was off by 0.18 eV on average (8%), and missed our mark on the changes between like reactions (0.28 eV off, or about 100% of their mean size). On those molecules ωB97M-V (7%) and CCSD(T) (5%) met our marks. The highest step of one atom's removal didn't predict the measured activation energies of eight whole etches of Si and SiO₂, and missed our mark. Three of those, all by halogens or their atoms, had a stage for which no path to a stable product was found, and the other five were off by 0.8 eV on average (about 80%). RPBE has no dispersion term, so can put a state that dispersion binds, as it does a large adsorbed molecule, far too high. The methods' agreement is therefore also counted without it. A value “on a cluster” is a hybrid's on the slab, corrected to the named method on a cluster that is cut from it, and so isn't independent of that hybrid's."}], "members": [{"member": "Si(100)-(2×1), with one H on each dimer atom; site 1; (*Si)₂(*SiH)SiH; bond to *Si (a back bond)", "note": "No path was found."}, {"member": "Si(100)-(2×1), with one H on each dimer atom; site 1; (*Si)₂(*SiH)SiH; bond to *SiH (a dimer bond)", "note": "Its own record lists a doubt.", "r²SCAN+rVV10": 1.13, "CCSD(T) on a cluster": 1.4, "HSE06-D3(BJ)": 1.21, "rev-vdW-DF2": 1.05, "RPBE": 1.43, "ωB97M-V": 1.34}, {"member": "Si(111), with one H on each top Si atom; site 1; (*Si)₃SiH; bond to *Si (a back bond)", "r²SCAN+rVV10": 1.55, "CCSD(T) on a cluster": 1.83, "HSE06-D3(BJ)": 1.64, "rev-vdW-DF2": 1.47, "RPBE": 1.88, "ωB97M-V": 1.74}], "agreement": {"margin": 0.03, "all methods but CCSD(T) on a cluster and RPBE": {"on_each_member's_sign": {"agree": 2, "disagree": 0}, "on_each_pair's_order": {"agree": 1, "disagree": 0}}, "all methods": {"on_each_member's_sign": {"agree": 2, "disagree": 0}, "on_each_pair's_order": {"agree": 1, "disagree": 0}}, "HSE06-D3(BJ) against r²SCAN+rVV10": {"on_each_member's_sign": {"agree": 2, "disagree": 0}, "on_each_pair's_order": {"agree": 1, "disagree": 0}, "mean_difference": 0.085, "mean_absolute_difference_as_percent_of_the_mean_size": 6.3, "mean_absolute_difference_in_changes_between_members_as_percent_of_their_mean_size": 2.4}, "rev-vdW-DF2 against r²SCAN+rVV10": {"on_each_member's_sign": {"agree": 2, "disagree": 0}, "on_each_pair's_order": {"agree": 1, "disagree": 0}, "mean_difference": -0.08, "mean_absolute_difference_as_percent_of_the_mean_size": 6.0, "mean_absolute_difference_in_changes_between_members_as_percent_of_their_mean_size": 0.0}, "ωB97M-V against r²SCAN+rVV10": {"on_each_member's_sign": {"agree": 2, "disagree": 0}, "on_each_pair's_order": {"agree": 1, "disagree": 0}, "mean_difference": 0.2, "mean_absolute_difference_as_percent_of_the_mean_size": 14.9, "mean_absolute_difference_in_changes_between_members_as_percent_of_their_mean_size": 4.8}, "CCSD(T) on a cluster against r²SCAN+rVV10": {"on_each_member's_sign": {"agree": 2, "disagree": 0}, "on_each_pair's_order": {"agree": 1, "disagree": 0}, "mean_difference": 0.275, "mean_absolute_difference_as_percent_of_the_mean_size": 20.5, "mean_absolute_difference_in_changes_between_members_as_percent_of_their_mean_size": 2.4}, "RPBE against r²SCAN+rVV10": {"on_each_member's_sign": {"agree": 2, "disagree": 0}, "on_each_pair's_order": {"agree": 1, "disagree": 0}, "mean_difference": 0.315, "mean_absolute_difference_as_percent_of_the_mean_size": 23.5, "mean_absolute_difference_in_changes_between_members_as_percent_of_their_mean_size": 7.1}}}, {"quantity": "the saddle's energy from the gas, in eV", "methods_and_checks": [{"for": ["Si(100)-(2×1), with one H on each dimer atom; site 1; (*Si)₂(*SiH)SiH; bond to *Si (a back bond)"], "about": "Plane-wave PAW DFT on slabs in the DFT code, with no zero-point terms. A learned potential proposed the structures, r²SCAN+rVV10 converged them, and any other method is a single point on those. Where 17 saddles from the same search were set against experiments, mostly for small molecules on silicon and metals, r²SCAN+rVV10's energy from the gas was off by 0.38 eV on average (70% of their mean size), and too low in 16. Against seven measured activation energies of eliminations from silanes, halodisilanes and germanes in the gas, r²SCAN+rVV10 with zero-point terms was off by 0.18 eV on average (8%), and missed our mark on the changes between like reactions (0.28 eV off, or about 100% of their mean size). On those molecules ωB97M-V (7%) and CCSD(T) (5%) met our marks. The highest step of one atom's removal didn't predict the measured activation energies of eight whole etches of Si and SiO₂, and missed our mark. Three of those, all by halogens or their atoms, had a stage for which no path to a stable product was found, and the other five were off by 0.8 eV on average (about 80%). RPBE has no dispersion term, so can put a state that dispersion binds, as it does a large adsorbed molecule, far too high. The methods' agreement is therefore also counted without it."}, {"for": ["Si(100)-(2×1), with one H on each dimer atom; site 1; (*Si)₂(*SiH)SiH; bond to *SiH (a dimer bond)", "Si(111), with one H on each top Si atom; site 1; (*Si)₃SiH; bond to *Si (a back bond)"], "about": "Plane-wave PAW DFT on slabs in the DFT code, with no zero-point terms. A learned potential proposed the structures, r²SCAN+rVV10 converged them, and any other method is a single point on those. Where 17 saddles from the same search were set against experiments, mostly for small molecules on silicon and metals, r²SCAN+rVV10's energy from the gas was off by 0.38 eV on average (70% of their mean size), and too low in 16. Against seven measured activation energies of eliminations from silanes, halodisilanes and germanes in the gas, r²SCAN+rVV10 with zero-point terms was off by 0.18 eV on average (8%), and missed our mark on the changes between like reactions (0.28 eV off, or about 100% of their mean size). On those molecules ωB97M-V (7%) and CCSD(T) (5%) met our marks. The highest step of one atom's removal didn't predict the measured activation energies of eight whole etches of Si and SiO₂, and missed our mark. Three of those, all by halogens or their atoms, had a stage for which no path to a stable product was found, and the other five were off by 0.8 eV on average (about 80%). RPBE has no dispersion term, so can put a state that dispersion binds, as it does a large adsorbed molecule, far too high. The methods' agreement is therefore also counted without it. A value “on a cluster” is a hybrid's on the slab, corrected to the named method on a cluster that is cut from it, and so isn't independent of that hybrid's."}], "members": [{"member": "Si(100)-(2×1), with one H on each dimer atom; site 1; (*Si)₂(*SiH)SiH; bond to *Si (a back bond)", "note": "No path was found."}, {"member": "Si(100)-(2×1), with one H on each dimer atom; site 1; (*Si)₂(*SiH)SiH; bond to *SiH (a dimer bond)", "note": "Its own record lists a doubt.", "r²SCAN+rVV10": 0.99, "CCSD(T) on a cluster": 1.24, "HSE06-D3(BJ)": 1.02, "rev-vdW-DF2": 0.92, "RPBE": 1.43, "ωB97M-V": 1.19}, {"member": "Si(111), with one H on each top Si atom; site 1; (*Si)₃SiH; bond to *Si (a back bond)", "r²SCAN+rVV10": 1.42, "CCSD(T) on a cluster": 1.69, "HSE06-D3(BJ)": 1.44, "rev-vdW-DF2": 1.32, "RPBE": 1.88, "ωB97M-V": 1.61}], "agreement": {"margin": 0.03, "all methods but CCSD(T) on a cluster and RPBE": {"on_each_member's_sign": {"agree": 2, "disagree": 0}, "on_each_pair's_order": {"agree": 1, "disagree": 0}}, "all methods": {"on_each_member's_sign": {"agree": 2, "disagree": 0}, "on_each_pair's_order": {"agree": 1, "disagree": 0}}, "HSE06-D3(BJ) against r²SCAN+rVV10": {"on_each_member's_sign": {"agree": 2, "disagree": 0}, "on_each_pair's_order": {"agree": 1, "disagree": 0}, "mean_difference": 0.025, "mean_absolute_difference_as_percent_of_the_mean_size": 2.1, "mean_absolute_difference_in_changes_between_members_as_percent_of_their_mean_size": 2.3}, "rev-vdW-DF2 against r²SCAN+rVV10": {"on_each_member's_sign": {"agree": 2, "disagree": 0}, "on_each_pair's_order": {"agree": 1, "disagree": 0}, "mean_difference": -0.085, "mean_absolute_difference_as_percent_of_the_mean_size": 7.1, "mean_absolute_difference_in_changes_between_members_as_percent_of_their_mean_size": 7.0}, "ωB97M-V against r²SCAN+rVV10": {"on_each_member's_sign": {"agree": 2, "disagree": 0}, "on_each_pair's_order": {"agree": 1, "disagree": 0}, "mean_difference": 0.195, "mean_absolute_difference_as_percent_of_the_mean_size": 16.2, "mean_absolute_difference_in_changes_between_members_as_percent_of_their_mean_size": 2.3}, "CCSD(T) on a cluster against r²SCAN+rVV10": {"on_each_member's_sign": {"agree": 2, "disagree": 0}, "on_each_pair's_order": {"agree": 1, "disagree": 0}, "mean_difference": 0.26, "mean_absolute_difference_as_percent_of_the_mean_size": 21.6, "mean_absolute_difference_in_changes_between_members_as_percent_of_their_mean_size": 4.7}, "RPBE against r²SCAN+rVV10": {"on_each_member's_sign": {"agree": 2, "disagree": 0}, "on_each_pair's_order": {"agree": 1, "disagree": 0}, "mean_difference": 0.45, "mean_absolute_difference_as_percent_of_the_mean_size": 37.3, "mean_absolute_difference_in_changes_between_members_as_percent_of_their_mean_size": 4.7}}}, {"quantity": "the adsorption energy, in eV", "methods_and_checks": [{"for": ["Si(100)-(2×1), with one H on each dimer atom; site 1; (*Si)₂(*SiH)SiH; bond to *Si (a back bond)"], "about": "Plane-wave PAW DFT on slabs in the DFT code, with no zero-point terms. A learned potential proposed the structures, r²SCAN+rVV10 converged them, and any other method is a single point on those. Where 17 saddles from the same search were set against experiments, mostly for small molecules on silicon and metals, r²SCAN+rVV10's energy from the gas was off by 0.38 eV on average (70% of their mean size), and too low in 16. Against seven measured activation energies of eliminations from silanes, halodisilanes and germanes in the gas, r²SCAN+rVV10 with zero-point terms was off by 0.18 eV on average (8%), and missed our mark on the changes between like reactions (0.28 eV off, or about 100% of their mean size). On those molecules ωB97M-V (7%) and CCSD(T) (5%) met our marks. The highest step of one atom's removal didn't predict the measured activation energies of eight whole etches of Si and SiO₂, and missed our mark. Three of those, all by halogens or their atoms, had a stage for which no path to a stable product was found, and the other five were off by 0.8 eV on average (about 80%). RPBE has no dispersion term, so can put a state that dispersion binds, as it does a large adsorbed molecule, far too high. The methods' agreement is therefore also counted without it."}, {"for": ["Si(100)-(2×1), with one H on each dimer atom; site 1; (*Si)₂(*SiH)SiH; bond to *SiH (a dimer bond)", "Si(111), with one H on each top Si atom; site 1; (*Si)₃SiH; bond to *Si (a back bond)"], "about": "Plane-wave PAW DFT on slabs in the DFT code, with no zero-point terms. A learned potential proposed the structures, r²SCAN+rVV10 converged them, and any other method is a single point on those. Where 17 saddles from the same search were set against experiments, mostly for small molecules on silicon and metals, r²SCAN+rVV10's energy from the gas was off by 0.38 eV on average (70% of their mean size), and too low in 16. Against seven measured activation energies of eliminations from silanes, halodisilanes and germanes in the gas, r²SCAN+rVV10 with zero-point terms was off by 0.18 eV on average (8%), and missed our mark on the changes between like reactions (0.28 eV off, or about 100% of their mean size). On those molecules ωB97M-V (7%) and CCSD(T) (5%) met our marks. The highest step of one atom's removal didn't predict the measured activation energies of eight whole etches of Si and SiO₂, and missed our mark. Three of those, all by halogens or their atoms, had a stage for which no path to a stable product was found, and the other five were off by 0.8 eV on average (about 80%). RPBE has no dispersion term, so can put a state that dispersion binds, as it does a large adsorbed molecule, far too high. The methods' agreement is therefore also counted without it. A value “on a cluster” is a hybrid's on the slab, corrected to the named method on a cluster that is cut from it, and so isn't independent of that hybrid's."}], "members": [{"member": "Si(100)-(2×1), with one H on each dimer atom; site 1; (*Si)₂(*SiH)SiH; bond to *Si (a back bond)", "note": "Its own record lists a doubt.", "r²SCAN+rVV10": -0.17, "HSE06-D3(BJ)": -0.25, "rev-vdW-DF2": -0.17, "RPBE": 0.14, "ωB97M-V": -0.18}, {"member": "Si(100)-(2×1), with one H on each dimer atom; site 1; (*Si)₂(*SiH)SiH; bond to *SiH (a dimer bond)", "note": "Its own record lists a doubt.", "r²SCAN+rVV10": -0.14, "CCSD(T) on a cluster": -0.16, "rev-vdW-DF2": -0.13, "RPBE": 0.08, "ωB97M-V": -0.16}, {"member": "Si(111), with one H on each top Si atom; site 1; (*Si)₃SiH; bond to *Si (a back bond)", "r²SCAN+rVV10": -0.13, "CCSD(T) on a cluster": -0.14, "HSE06-D3(BJ)": -0.2, "rev-vdW-DF2": -0.14, "RPBE": 0.05, "ωB97M-V": -0.13}]}, {"quantity": "the reaction energy, in eV", "methods_and_checks": [{"for": ["Si(100)-(2×1), with one H on each dimer atom; site 1; (*Si)₂(*SiH)SiH; bond to *Si (a back bond)"], "about": "Plane-wave PAW DFT on slabs in the DFT code, with no zero-point terms. A learned potential proposed the structures, r²SCAN+rVV10 converged them, and any other method is a single point on those. Where 17 saddles from the same search were set against experiments, mostly for small molecules on silicon and metals, r²SCAN+rVV10's energy from the gas was off by 0.38 eV on average (70% of their mean size), and too low in 16. Against seven measured activation energies of eliminations from silanes, halodisilanes and germanes in the gas, r²SCAN+rVV10 with zero-point terms was off by 0.18 eV on average (8%), and missed our mark on the changes between like reactions (0.28 eV off, or about 100% of their mean size). On those molecules ωB97M-V (7%) and CCSD(T) (5%) met our marks. The highest step of one atom's removal didn't predict the measured activation energies of eight whole etches of Si and SiO₂, and missed our mark. Three of those, all by halogens or their atoms, had a stage for which no path to a stable product was found, and the other five were off by 0.8 eV on average (about 80%). RPBE has no dispersion term, so can put a state that dispersion binds, as it does a large adsorbed molecule, far too high. The methods' agreement is therefore also counted without it."}, {"for": ["Si(100)-(2×1), with one H on each dimer atom; site 1; (*Si)₂(*SiH)SiH; bond to *SiH (a dimer bond)", "Si(111), with one H on each top Si atom; site 1; (*Si)₃SiH; bond to *Si (a back bond)"], "about": "Plane-wave PAW DFT on slabs in the DFT code, with no zero-point terms. A learned potential proposed the structures, r²SCAN+rVV10 converged them, and any other method is a single point on those. Where 17 saddles from the same search were set against experiments, mostly for small molecules on silicon and metals, r²SCAN+rVV10's energy from the gas was off by 0.38 eV on average (70% of their mean size), and too low in 16. Against seven measured activation energies of eliminations from silanes, halodisilanes and germanes in the gas, r²SCAN+rVV10 with zero-point terms was off by 0.18 eV on average (8%), and missed our mark on the changes between like reactions (0.28 eV off, or about 100% of their mean size). On those molecules ωB97M-V (7%) and CCSD(T) (5%) met our marks. The highest step of one atom's removal didn't predict the measured activation energies of eight whole etches of Si and SiO₂, and missed our mark. Three of those, all by halogens or their atoms, had a stage for which no path to a stable product was found, and the other five were off by 0.8 eV on average (about 80%). RPBE has no dispersion term, so can put a state that dispersion binds, as it does a large adsorbed molecule, far too high. The methods' agreement is therefore also counted without it. A value “on a cluster” is a hybrid's on the slab, corrected to the named method on a cluster that is cut from it, and so isn't independent of that hybrid's."}], "members": [{"member": "Si(100)-(2×1), with one H on each dimer atom; site 1; (*Si)₂(*SiH)SiH; bond to *Si (a back bond)", "note": "Its own record lists a doubt.", "r²SCAN+rVV10": -0.26, "HSE06-D3(BJ)": -0.29, "rev-vdW-DF2": -0.23, "RPBE": 0.22, "ωB97M-V": -0.33}, {"member": "Si(100)-(2×1), with one H on each dimer atom; site 1; (*Si)₂(*SiH)SiH; bond to *SiH (a dimer bond)", "note": "Its own record lists a doubt.", "r²SCAN+rVV10": -0.97, "CCSD(T) on a cluster": -1.0, "HSE06-D3(BJ)": -1.02, "rev-vdW-DF2": -0.92, "RPBE": -0.43, "ωB97M-V": -1.05}, {"member": "Si(111), with one H on each top Si atom; site 1; (*Si)₃SiH; bond to *Si (a back bond)", "r²SCAN+rVV10": -0.03, "CCSD(T) on a cluster": 0.0, "HSE06-D3(BJ)": -0.08, "rev-vdW-DF2": 0.0, "RPBE": 0.54, "ωB97M-V": -0.12}], "agreement": {"margin": 0.03, "all methods but RPBE and CCSD(T) on a cluster": {"on_each_member's_sign": {"agree": 2, "disagree": 0, "too_close_to_tell": 1}, "on_each_pair's_order": {"agree": 3, "disagree": 0}}, "all methods": {"on_each_member's_sign": {"agree": 1, "disagree": 2}, "on_each_pair's_order": {"agree": 3, "disagree": 0}}, "HSE06-D3(BJ) against r²SCAN+rVV10": {"on_each_member's_sign": {"agree": 2, "disagree": 0, "too_close_to_tell": 1}, "on_each_pair's_order": {"agree": 3, "disagree": 0}, "mean_difference": -0.0433, "mean_absolute_difference_as_percent_of_the_mean_size": 10.3, "mean_absolute_difference_in_changes_between_members_as_percent_of_their_mean_size": 2.1}, "rev-vdW-DF2 against r²SCAN+rVV10": {"on_each_member's_sign": {"agree": 2, "disagree": 0, "too_close_to_tell": 1}, "on_each_pair's_order": {"agree": 3, "disagree": 0}, "mean_difference": 0.0367, "mean_absolute_difference_as_percent_of_the_mean_size": 8.7, "mean_absolute_difference_in_changes_between_members_as_percent_of_their_mean_size": 2.1}, "ωB97M-V against r²SCAN+rVV10": {"on_each_member's_sign": {"agree": 2, "disagree": 0, "too_close_to_tell": 1}, "on_each_pair's_order": {"agree": 3, "disagree": 0}, "mean_difference": -0.08, "mean_absolute_difference_as_percent_of_the_mean_size": 19.0, "mean_absolute_difference_in_changes_between_members_as_percent_of_their_mean_size": 2.1}, "RPBE against r²SCAN+rVV10": {"on_each_member's_sign": {"agree": 1, "disagree": 1, "too_close_to_tell": 1}, "on_each_pair's_order": {"agree": 3, "disagree": 0}, "mean_difference": 0.53, "mean_absolute_difference_as_percent_of_the_mean_size": 126.2, "mean_absolute_difference_in_changes_between_members_as_percent_of_their_mean_size": 9.6}, "CCSD(T) on a cluster against r²SCAN+rVV10": {"on_each_member's_sign": {"agree": 1, "disagree": 0, "too_close_to_tell": 1}, "on_each_pair's_order": {"agree": 1, "disagree": 0}, "mean_difference": 0.0, "mean_absolute_difference_as_percent_of_the_mean_size": 6.0, "mean_absolute_difference_in_changes_between_members_as_percent_of_their_mean_size": 6.4}}}]}